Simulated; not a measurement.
{"material": "4 layers of H-MoTe₂, stacked as AbA BcB AbA BcB, with added electrons or holes", "series": ["4 layers of H-MoTe₂, stacked as AbA BcB AbA BcB: the density of added electrons changes"], "method": "Plane-wave PAW DFT in VASP, for free-standing layers, in r²SCAN+rVV10, rev-vdW-DF2, rev-vdW-DF2 with spin–orbit coupling and LDA at 380 eV and 24×24 k-points. Each method's structures were relaxed with no field or carriers, and their atoms are held, so only the electrons respond. Electrons are added, or for a negative density taken away, with Fermi–Dirac fillings at 300 K and a truncated Coulomb interaction. So their field is the same on both sides, as between two distant, equal gates. A point is null where that field would pull the electrons out into the vacuum. Energies are the electrons' free energies. There is no magnetism, and spin–orbit coupling only where it's named, though it can decide which valleys the carriers fill. VASP's BRMIX warning comes at the first mixing, since the runs start from neutral atoms. With added electrons, the band edge is also sought between the k-points, every 0.02 Å⁻¹ along the lines of symmetry. Each layer's type of structure is assumed, and it may never have been made in that form. The FFT grids are set by hand, so that compared runs share them, and VASP warns wherever one is under its accurate size.", "definitions": "A stacking's letters are its planes' sites from the bottom, with capitals for the anions and a space between layers. The potential's step is the electrostatic potential in the vacuum above less that below, and so is positive where the dipole points up. With carriers, each side's sloping potential is carried on to the plane midway between the outermost atoms. Each list runs over the stated points.", "known_errors": ["Against measurements, r²SCAN+rVV10's mean absolute error, as a share of their mean, is 38% for the steps of MoS₂'s and WSe₂'s bilayers with up to 5×10¹² carriers/cm² (Deb et al., arXiv:2206.12215; 9 values, mostly too high; 82% in changes between like cases, with 8 of 13 the right way; mark missed). The marks are our own, and were set beforehand. In rev-vdW-DF2 with spin–orbit coupling the error is 52%, with 13 of those changes the right way. Those devices had one gate, where this calculation has two, and their authors warn that the probe underestimates the step under a gate.", "With the atoms held, the lattice's own response is missing."], "added_electrons_1e13_per_cm2": [-3, -1, -0.3, 0, 0.3, 1, 3], "stack": {"potential's_step_mV": {"r²SCAN+rVV10": [-12.2, -32.7, -48.2, -51.6, -49.9, -39.7, -21.6], "rev-vdW-DF2": [-22.8, -47.2, -57.0, -58.2, -58.5, -55.6, -38.5], "rev-vdW-DF2 with spin–orbit coupling": [-12.5, -29.6, -48.3, -59.2, -59.4, -56.5, -38.9], "LDA": [-49.0, -63.9, -68.8, -70.3, -70.5, -68.5, -53.8]}, "carriers'_share_on_each_layer_from_the_bottom": {"r²SCAN+rVV10": [[0.27, 0.23, 0.13, 0.36], [0.16, 0.35, 0.21, 0.28], [0.12, 0.41, 0.26, 0.21], null, [0.2, 0.27, 0.39, 0.13], [0.25, 0.24, 0.35, 0.16], [0.32, 0.18, 0.25, 0.25]], "rev-vdW-DF2": [[0.23, 0.27, 0.16, 0.33], [0.15, 0.36, 0.23, 0.26], [0.13, 0.4, 0.26, 0.2], null, [0.17, 0.3, 0.4, 0.14], [0.19, 0.29, 0.38, 0.15], [0.24, 0.25, 0.32, 0.18]], "rev-vdW-DF2 with spin–orbit coupling": [[0.27, 0.25, 0.08, 0.4], [0.15, 0.36, 0.1, 0.39], [0.09, 0.42, 0.11, 0.38], null, [0.17, 0.29, 0.4, 0.14], [0.19, 0.28, 0.38, 0.15], [0.24, 0.25, 0.32, 0.18]], "LDA": [[0.2, 0.3, 0.23, 0.27], [0.16, 0.34, 0.28, 0.22], [0.14, 0.36, 0.3, 0.2], null, [0.17, 0.29, 0.39, 0.14], [0.19, 0.29, 0.38, 0.15], [0.23, 0.26, 0.34, 0.17]]}, "Fermi_level_over_the_carriers'_band_edge_meV": {"r²SCAN+rVV10": [0.0, 23.0, 53.0, null, -71.0, -39.0, -13.0], "rev-vdW-DF2": [4.0, 28.0, 58.0, null, -66.0, -33.0, 1.0], "rev-vdW-DF2 with spin–orbit coupling": [-29.0, 10.0, 44.0, null, -62.0, -29.0, 5.0], "LDA": [20.0, 44.0, 74.0, null, -63.0, -30.0, 5.0]}}, "r²SCAN+rVV10_structure_of_the_stack": {"cell_A": [[3.0624, -1.7681, 0.0], [3.0624, 1.7681, 0.0], [0.0, 0.0, 38.0]], "fractional_positions": {"Te": "0.0000 0.0000 0.1698; 0.0000 0.0000 0.2645; 0.3333 0.3333 0.3584; 0.3333 0.3333 0.4531; 0.0000 0.0000 0.5469; 0.0000 0.0000 0.6416; 0.3333 0.3333 0.7355; 0.3333 0.3333 0.8302", "Mo": "0.3333 0.3333 0.2171; 0.6667 0.6667 0.4057; 0.3333 0.3333 0.5942; 0.6667 0.6667 0.7829"}}, "run_times": ["r²SCAN+rVV10 relaxation in VASP, 2 runs (3 atoms): 48 to 109 s each on 8 vCPUs (AMD EPYC, Intel Xeon).", "r²SCAN+rVV10 relaxation in VASP (12 atoms): 671 s on 16 vCPUs (AMD EPYC).", "r²SCAN+rVV10 single point with carriers in VASP, 4 runs (12 atoms): 223 to 446 s each on 32 vCPUs (AMD EPYC, Intel Xeon).", "r²SCAN+rVV10 single point and bands with carriers in VASP, 3 runs (12 atoms): 486 to 571 s each on 32 vCPUs (AMD EPYC, Intel Xeon).", "rev-vdW-DF2 relaxation in VASP, 2 runs (3 to 12 atoms): 74 to 596 s each on 8 vCPUs (AMD EPYC).", "rev-vdW-DF2 single point with carriers in VASP, 4 runs (12 atoms): 127 to 288 s each on 32 vCPUs (AMD EPYC, Intel Xeon).", "rev-vdW-DF2 single point and bands with carriers in VASP, 3 runs (12 atoms): 274 to 315 s each on 32 vCPUs (AMD EPYC, Intel Xeon).", "rev-vdW-DF2 single point with carriers and spin–orbit coupling in VASP, 4 runs (12 atoms): 2,385 to 2,712 s each on 32 vCPUs (AMD EPYC).", "rev-vdW-DF2 single point and bands with carriers and spin–orbit coupling in VASP, 3 runs (12 atoms): 1,256 to 2,352 s each on 32 vCPUs (AMD EPYC, Intel Xeon).", "LDA relaxation in VASP, 2 runs (3 to 12 atoms): 40 to 537 s each on 8 vCPUs (AMD EPYC).", "LDA single point with carriers in VASP, 4 runs (12 atoms): 137 to 193 s each on 32 vCPUs (AMD EPYC).", "LDA single point and bands with carriers in VASP, 3 runs (12 atoms): 232 to 369 s each on 32 vCPUs (AMD EPYC)."]}